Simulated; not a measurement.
{"material": "amorphous SiO₂/largely crystalline HfO₂ with an oxide layer of 50% Sm and 50% V", "family": "dipole layers between amorphous silica and largely crystalline hafnia", "design": {"dopant": "Sm", "codopant": "V", "share": 50}, "added_cations_1e14_per_cm2": {"Sm": 3.63, "V": 3.63}, "method": "Learned potentials made this structure. NEP89 quenched the two films, and PET-MAD relaxed them, and then, with every mass set to 25 u, melted the middle of the stack at 5000 K, held it at 3200 K for 4.5 ps, cooled it to 1400 K in 9 ps and then to 100 K, and relaxed it. r²SCAN in our DFT code at 500 eV (PAW, Γ point, dipole correction) then relaxed it for up to 12 steps, towards 0.12 eV/Å. Atoms tagged 0 stayed where the potentials put them, and those tagged 2 moved as one body. The undoped stacks' and crystalline oxides' values were calculated beforehand in our DFT code, with the same PAW files. A threshold shift is the vacuum step of a blank, which is the same stack with a layer of HfO₂, less this stack's. The learned potential is poor for open 4f shells, so it melted Y in place of Sm, and only the DFT relaxation tells the two apart. There Sm is trivalent, with its 4f electrons held in the core, so their levels are left out of the gap.", "check_against_measurements": "This method missed its check: for six elements, differences between mean shifts were 0.32 V off, where 0.25 was allowed and predicting no change gives 0.44. That supports a large change's direction, and not its size. The other quantities are unchecked. No measured shift was compared for Sm. No measured shift was compared for V.", "limits": "There is no silicon channel, gate metal or fixed charge, and the layer was put at the interface by hand. The potentials have no explicit long-range electrostatics. PET-MAD's energies favour large dipoles more than r²SCAN's do, so it probably exaggerates differences between layers. The slab's free faces can set its gap. The melt's height is fixed by an assumed volume for each oxide, which the added thickness mostly repeats.", "note": "This is one small glass. Its step scatters from glass to glass by 0.6 to 1.2 V, depending on the layer, so only the mean of many is a prediction. A state's shares are as our DFT code divides it among the atoms, and another division would give other shares.", "caution": "Some of these results are doubtful; see the notes after them.", "zero_of_the_shifts": "The blank only adds HfO₂ to HfO₂, which should shift nothing, yet its vacuum step lies 0.26 ± 0.05 V from that of the stack with no layer, for an unknown cause. So the zero of these shifts is unsure by about that much, and those from the blank were mostly more negative than the measured ones. This layer's mean shift is negative from the blank and positive from the stack with no layer, so the calculation doesn't show which way it moves a threshold.", "threshold_shift_of_all_cells_V": {"mean": -0.241, "standard_error": 0.066, "cells": 127, "mean_from_the_stack_with_no_layer": 0.026}, "r2SCAN": {"vacuum_step_hafnia_less_silica_eV": -2.134, "slab_gap_eV": 2.936, "highest_filled_state_shares": {"O": 0.96, "Si": 0.03, "Hf": 0.0, "Sm": 0.01, "V": 0.0}, "lowest_empty_state_shares": {"O": 0.28, "Si": 0.0, "Hf": 0.02, "Sm": 0.01, "V": 0.69}, "threshold_shift_V": 0.59, "largest_force_left_eV_per_angstrom": 0.612, "dopants": {"Sm": {"effective_coordination_number": 5.64, "oxygen_bond_angstrom": 2.356, "share_of_its_oxygens_on_Si": 0.3, "share_of_its_oxygens_on_Hf": 0.45}, "V": {"effective_coordination_number": 3.77, "oxygen_bond_angstrom": 1.711, "share_of_its_oxygens_on_Si": 0.12, "share_of_its_oxygens_on_Hf": 0.5}}, "Si_O_Si_bridges": 46, "oxygens_on_one_Si": 5, "O_O_bonds": 0}, "structure_from_the_learned_potentials": {"cell_angstrom": [10.5, 10.5, 30.0], "elements": "O Si Si Si O O O Si O O O O O O O Si O O Si Si O O Si O O Si O O Si O Si O Si O Si O O O Si O O O O O Si Si O O O Si O O O O Si O O Si O O O O O Si O Si O Si Si Si O O O O O Hf O Hf O O Hf Hf Hf Hf Hf O O O Hf O O O O Hf O Hf O O O O O O O O O O O O O Hf O Hf Hf O Hf Hf O O O O Hf Hf O O O Hf O O Hf O Hf Hf Hf O O O Hf O O O O Hf O O O O O O O O O Sm V V O O Sm O O Sm O O V O O O Sm V", "tags": "111010100110101011000100100011101000011111101111011010101000010100111010111121111111212121222221221212221222122122211111211122211122221122122121111111111111111111111111", "positions_angstrom": [[2.725, 9.801, 11.616], [6.709, 9.371, 10.709], [5.497, 1.13, 11.778], [6.634, 8.382, 7.64], [7.917, 4.225, 11.108], [3.826, 2.789, 8.955], [8.126, 9.797, 11.362], [9.465, 2.589, 8.408], [0.504, 2.255, 7.944], [9.06, 2.241, 12.628], [3.813, 7.305, 11.776], [0.215, 10.23, 7.902], [5.557, 10.487, 10.664], [9.564, 5.928, 6.221], [1.68, 4.693, 19.61], [0.152, 10.073, 6.266], [0.275, 3.07, 14.31], [6.21, 6.137, 11.403], [8.408, 1.641, 5.971], [4.251, 2.934, 7.416], [5.741, 6.997, 7.642], [3.522, 0.083, 14.776], [5.97, 5.375, 7.563], [7.142, 5.053, 6.499], [6.146, 8.466, 11.935], [5.689, 0.572, 6.233], [8.088, 7.968, 7.097], [10.138, 7.206, 8.531], [1.402, 0.231, 11.524], [1.496, 7.951, 12.89], [6.486, 4.792, 10.613], [8.391, 1.663, 7.606], [3.922, 3.117, 10.549], [6.766, 9.087, 9.082], [2.854, 0.858, 6.279], [1.548, 0.157, 5.607], [4.211, 0.313, 5.563], [1.369, 0.981, 10.094], [0.427, 6.894, 9.915], [1.01, 5.372, 9.848], [5.236, 3.897, 10.979], [0.047, 6.548, 14.558], [2.768, 4.036, 11.141], [4.683, 4.481, 7.116], [0.133, 7.013, 12.902], [2.47, 8.196, 11.623], [9.202, 10.485, 13.864], [9.107, 2.209, 9.94], [3.076, 2.492, 6.354], [8.262, 2.646, 11.249], [1.143, 5.504, 12.671], [6.43, 4.784, 8.999], [10.06, 6.892, 11.281], [9.149, 4.119, 8.012], [5.34, 7.146, 12.312], [2.651, 0.53, 7.889], [1.738, 7.837, 10.196], [9.586, 7.378, 6.998], [9.504, 0.503, 5.573], [8.792, 3.213, 5.572], [6.974, 1.133, 5.383], [4.054, 1.807, 11.48], [6.045, 9.573, 6.728], [0.186, 2.536, 12.803], [5.433, 1.809, 7.27], [8.686, 4.574, 6.518], [0.069, 9.85, 11.621], [9.254, 9.564, 12.545], [1.317, 4.671, 11.269], [1.196, 0.878, 8.523], [9.369, 8.095, 13.23], [10.424, 8.464, 6.1], [8.716, 3.679, 18.623], [3.506, 5.153, 15.182], [9.926, 5.669, 19.945], [8.449, 6.776, 19.139], [10.159, 1.26, 22.802], [5.118, 6.562, 19.09], [4.981, 7.808, 20.885], [6.957, 5.534, 19.713], [3.106, 3.521, 20.437], [10.252, 3.668, 20.403], [10.2, 9.24, 20.545], [6.718, 9.272, 20.424], [6.659, 5.039, 24.191], [0.161, 3.982, 16.805], [4.911, 8.991, 24.555], [6.448, 2.429, 18.918], [4.911, 7.623, 23.085], [3.261, 7.695, 15.622], [3.155, 3.788, 22.605], [6.659, 6.506, 22.796], [10.163, 3.788, 22.608], [10.159, 5.037, 24.194], [3.157, 1.259, 22.8], [4.822, 1.108, 18.838], [4.906, 3.741, 24.555], [1.412, 8.987, 24.557], [4.601, 4.85, 19.984], [10.158, 6.507, 22.8], [6.703, 7.933, 18.919], [1.411, 3.74, 24.567], [1.408, 0.93, 24.617], [8.409, 0.934, 24.616], [4.959, 10.313, 20.448], [8.406, 6.185, 24.614], [6.666, 3.786, 22.608], [4.91, 0.932, 24.609], [4.89, 2.51, 20.976], [4.91, 2.372, 23.084], [6.667, 9.036, 22.602], [8.39, 1.517, 18.849], [1.408, 7.622, 23.082], [1.408, 6.184, 24.614], [8.41, 7.624, 23.083], [1.232, 6.564, 19.066], [4.545, 2.614, 14.816], [3.371, 9.981, 18.53], [8.813, 6.142, 17.23], [1.379, 7.805, 20.918], [10.159, 10.284, 24.188], [3.179, 9.013, 20.353], [6.762, 10.478, 18.453], [10.123, 8.117, 18.838], [3.161, 6.508, 22.8], [6.662, 10.287, 24.187], [10.161, 9.036, 22.601], [8.343, 2.826, 20.938], [6.495, 3.731, 20.448], [8.53, 10.432, 20.267], [1.408, 2.375, 23.091], [8.411, 2.376, 23.089], [3.158, 10.284, 24.186], [8.414, 3.742, 24.566], [1.378, 10.227, 20.134], [8.22, 8.895, 16.54], [3.158, 5.036, 24.192], [6.663, 1.258, 22.797], [3.105, 2.192, 18.911], [4.911, 6.184, 24.617], [8.413, 8.99, 24.558], [3.378, 9.554, 16.45], [3.158, 9.036, 22.6], [8.41, 7.919, 20.944], [3.179, 7.355, 19.085], [6.844, 1.954, 11.435], [0.308, 3.456, 11.493], [10.312, 1.928, 19.389], [6.831, 0.657, 15.652], [5.648, 0.698, 13.324], [8.114, 3.646, 15.92], [1.309, 0.884, 18.256], [9.055, 4.38, 17.07], [6.837, 9.784, 16.745], [5.11, 6.222, 17.083], [1.369, 9.742, 16.689], [10.323, 8.049, 16.184], [1.276, 1.353, 12.677], [1.128, 6.546, 17.128], [1.296, 4.922, 15.098], [9.319, 1.034, 17.192], [1.401, 2.662, 21.102], [4.434, 6.482, 15.468], [4.601, 0.828, 16.866], [5.333, 6.793, 13.921], [5.478, 8.855, 16.433], [8.865, 1.624, 15.103], [4.948, 1.098, 14.929]]}, "structure_after_r2SCAN": {"cell_angstrom": [10.5, 10.5, 30.0], "elements": "O Si Si Si O O O Si O O O O O O O Si O O Si Si O O Si O O Si O O Si O Si O Si O Si O O O Si O O O O O Si Si O O O Si O O O O Si O O Si O O O O O Si O Si O Si Si Si O O O O O Hf O Hf O O Hf Hf Hf Hf Hf O O O Hf O O O O Hf O Hf O O O O O O O O O O O O O Hf O Hf Hf O Hf Hf O O O O Hf Hf O O O Hf O O Hf O Hf Hf Hf O O O Hf O O O O Hf O O O O O O O O O Sm V V O O Sm O O Sm O O V O O O Sm V", "tags": "111010100110101011000100100011101000011111101111011010101000010100111010111121111111212121222221221212221222122122211111211122211122221122122121111111111111111111111111", "positions_angstrom": [[2.504, 9.553, 11.551], [6.508, 9.434, 10.644], [5.412, 1.246, 11.642], [6.634, 8.382, 7.64], [7.882, 4.259, 11.145], [3.826, 2.789, 8.955], [7.867, 9.894, 11.383], [9.465, 2.589, 8.408], [0.504, 2.255, 7.944], [8.97, 2.169, 12.552], [3.621, 7.136, 11.914], [0.215, 10.23, 7.902], [5.388, 10.576, 10.548], [9.564, 5.928, 6.221], [0.983, 4.93, 19.169], [0.152, 10.073, 6.266], [0.162, 2.86, 14.374], [6.162, 6.204, 11.376], [8.408, 1.641, 5.971], [4.251, 2.934, 7.416], [5.741, 6.997, 7.642], [3.19, -0.084, 14.219], [5.97, 5.375, 7.563], [7.142, 5.053, 6.499], [5.826, 8.54, 11.804], [5.689, 0.572, 6.233], [8.088, 7.968, 7.097], [10.138, 7.206, 8.531], [1.23, 0.043, 11.466], [1.134, 7.796, 12.855], [6.456, 4.835, 10.614], [8.391, 1.663, 7.606], [3.876, 3.218, 10.513], [6.766, 9.087, 9.082], [2.854, 0.858, 6.279], [1.548, 0.157, 5.607], [4.211, 0.313, 5.563], [1.33, 0.901, 10.106], [0.252, 6.658, 9.881], [0.63, 5.079, 9.814], [5.193, 3.965, 11.014], [-0.594, 6.247, 14.223], [2.737, 4.223, 10.959], [4.683, 4.481, 7.116], [-0.226, 6.814, 12.704], [2.25, 7.958, 11.673], [9.051, 10.302, 13.84], [9.146, 2.257, 9.943], [3.076, 2.492, 6.354], [8.22, 2.673, 11.179], [0.898, 5.417, 12.508], [6.43, 4.784, 8.999], [9.736, 6.77, 11.133], [9.149, 4.119, 8.012], [5.203, 7.154, 12.265], [2.651, 0.53, 7.889], [1.625, 7.45, 10.259], [9.586, 7.378, 6.998], [9.504, 0.503, 5.573], [8.792, 3.213, 5.572], [6.974, 1.133, 5.383], [3.941, 1.897, 11.436], [6.045, 9.573, 6.728], [0.123, 2.287, 12.902], [5.433, 1.809, 7.27], [8.686, 4.574, 6.518], [-0.162, 9.73, 11.435], [9.059, 9.527, 12.414], [1.197, 4.496, 11.21], [1.196, 0.878, 8.523], [9.072, 8.028, 13.045], [10.424, 8.464, 6.1], [7.892, 3.838, 18.08], [3.262, 5.181, 14.682], [9.186, 5.848, 19.38], [7.752, 6.992, 18.546], [9.428, 1.468, 22.278], [4.421, 6.756, 18.701], [4.288, 8.026, 20.398], [6.267, 5.777, 19.253], [2.376, 3.72, 19.924], [9.541, 3.877, 19.881], [9.482, 9.447, 20.015], [5.985, 9.479, 19.967], [5.928, 5.247, 23.666], [-0.415, 4.06, 16.668], [4.18, 9.199, 24.031], [5.688, 2.624, 18.386], [4.18, 7.831, 22.56], [2.736, 7.666, 15.227], [2.424, 3.996, 22.081], [5.928, 6.714, 22.272], [9.432, 3.996, 22.084], [9.428, 5.245, 23.669], [2.426, 1.467, 22.275], [4.072, 1.3, 18.408], [4.175, 3.949, 24.031], [0.681, 9.195, 24.032], [3.904, 5.063, 19.592], [9.427, 6.715, 22.276], [5.994, 8.181, 18.384], [0.68, 3.948, 24.043], [0.677, 1.138, 24.093], [7.678, 1.142, 24.092], [4.177, 10.518, 20.014], [7.674, 6.393, 24.09], [5.935, 3.994, 22.083], [4.179, 1.14, 24.085], [4.167, 2.689, 20.44], [4.179, 2.58, 22.56], [5.936, 9.244, 22.077], [7.646, 1.704, 18.4], [0.678, 7.83, 22.558], [0.677, 6.392, 24.09], [7.679, 7.832, 22.558], [0.52, 6.774, 18.568], [3.796, 2.558, 14.319], [2.682, 10.147, 18.022], [8.167, 6.228, 16.702], [0.657, 8.032, 20.418], [9.428, 10.492, 23.664], [2.419, 9.235, 19.835], [5.984, 10.661, 18.142], [9.429, 8.28, 18.348], [2.43, 6.716, 22.276], [5.93, 10.495, 23.662], [9.43, 9.244, 22.076], [7.61, 3.026, 20.418], [5.776, 3.946, 19.908], [7.818, 10.64, 19.825], [0.677, 2.583, 22.567], [7.68, 2.584, 22.565], [2.427, 10.492, 23.662], [7.683, 3.95, 24.042], [0.633, 10.431, 19.522], [7.538, 8.834, 16.285], [2.427, 5.244, 23.667], [5.932, 1.466, 22.273], [2.403, 2.44, 18.361], [4.18, 6.392, 24.093], [7.682, 9.198, 24.034], [2.708, 9.574, 15.978], [2.427, 9.244, 22.076], [7.675, 8.114, 20.414], [2.484, 7.56, 18.603], [6.791, 1.986, 11.215], [0.494, 3.128, 11.586], [9.556, 2.141, 18.893], [6.118, 0.578, 15.568], [5.654, 0.957, 13.225], [7.696, 3.724, 15.32], [0.536, 1.169, 17.537], [8.458, 4.486, 16.583], [6.137, 9.669, 16.593], [4.555, 6.205, 16.776], [0.752, 9.833, 16.093], [9.61, 8.215, 15.453], [1.069, 0.987, 12.761], [0.537, 6.687, 16.65], [0.967, 4.971, 15.03], [8.59, 1.092, 16.779], [0.68, 2.855, 20.576], [4.036, 6.55, 15.146], [3.809, 0.962, 16.389], [5.287, 6.906, 13.884], [4.769, 8.824, 16.165], [7.984, 1.556, 14.633], [4.361, 1.109, 14.604]]}, "notes_on_the_results": {"known_limit": "Where our DFT code holds a lanthanide's 4f shell in the core, it uses pslibrary's PAW files with an added f projector. That projector was set by agreement with VASP, so a repeat in VASP isn't wholly independent. "}, "run_times": ["melt and quench of 2 cells with the learned potential PET-MAD, 64 runs (168 atoms): 2,203 to 5,305 s each on 4 vCPUs (AMD EPYC, Intel Xeon).", "r²SCAN relaxation in our DFT code, 128 runs (168 atoms): 153 to 782 s each on 16 vCPUs (AMD EPYC, Intel Xeon).", "HSE06 single point in our DFT code, 4 runs (168 atoms): 536 to 917 s each on 16 vCPUs (AMD EPYC)."]}